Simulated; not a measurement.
{"formula": "ThCu2P2", "space_group": "P-3m1", "property": "quasiparticle band gap", "method": {"name": "G₀W₀ from HSE06 with the DFT code's correction for the incomplete basis and the self-energy's off-diagonal terms, without phonons or spin–orbit coupling, but for the values that name the coupling", "program": "The DFT code, with the basis correction and the off-diagonal terms from", "known_error": "In our tests on 40 compounds of Cu, G₀W₀ from HSE06 with the basis correction and the self-energy's diagonal alone missed 27 measured band gaps by 0.2 eV on average (by 5% in the median) and by 0.9 at worst, and was too wide in 20 and too narrow in 7. It lay from 0.15 eV above to 0.96 eV above the 13 measured optical gaps, which excitons can lower, and differed from them by 14% in the median. Spin–orbit coupling was included in 1 of those tests."}, "notes": ["For the gap with spin–orbit coupling, each band edge is moved as the coupling moves it in r²SCAN.", "The remaining notes are on the crystal's structure and ground state.", "A real form can lie above another if it is made at high pressure or temperature. DFT can also misrank two forms, as r²SCAN puts rutile above anatase, and hcp Co above bcc."], "caution": "The crystal's structure or ground state is in some doubt; see the notes after the results.", "structure": {"cell": {"a": 4.008, "c": 6.491}, "sites": [["Th", "1a", 0, 0, 0], ["Cu", "2d", "1/3", "2/3", 0.3642], ["P", "2d", "1/3", "2/3", 0.7312]], "relaxed_in": "r²SCAN", "starting_structure": "a measured one from the Crystallography Open Database"}, "values": {"band_gap_eV": 0.34, "gap_type": "indirect", "valence_top_at": "Γ", "conduction_bottom_at": "L", "least_direct_gap_eV": 0.93, "least_direct_gap_at": "L", "numerical_error_eV": 0.25, "quasiparticle_weight_at_valence_top": 0.76, "quasiparticle_weight_at_conduction_bottom": 0.78, "gap_between_the_same_states_in_HSE06_eV": 0.39, "gap_between_the_same_states_with_bare_exchange_eV": 4.3, "band_gap_with_spin_orbit_eV": 0.32, "least_direct_gap_with_spin_orbit_eV": 0.93}, "ground_state": {"method": "r²SCAN", "program": "dft", "energy_above_hull_meV_per_atom": 27, "band_gap_eV": 0.24, "band_gap_with_spin_orbit_eV": 0.21, "magnetic_order": "none"}, "notes_on_the_results": {"notes": ["On 144 k-points, with the screening and the empty bands cut off at 100 eV, G₀W₀'s gap is an unconverged 0.03 eV between the two states that form the edges with the basis correction, but before the bands mix. Extrapolating the mesh, from 75 and 144 points, changes that by −0.01 eV. The DFT code's own correction for the incomplete basis, taken from two further runs on that finer mesh, one without it and one with it and with the program's own choice of bands and screening cutoff, changes it by +0.31 eV. The self-energy's off-diagonal terms, which let the bands mix, are from one more run on that mesh, with more bands, and change the gap by +0.01 eV. The numerical error is about ±0.25 eV, mostly from the basis. The basis's share of that error isn't measured for this crystal, but is taken as 40% of the correction, and at least 0.25 eV. That of the mixing is taken as 2% of the gap.", "HSE06 can mix the empty f levels of Th with the d levels, which the off-diagonal terms can undo. For Th the effect of those terms is less sure, and may be overstated.", "The weights Z, the gaps between the same states and any remark on the bands' order are for the states before they mix.", "The compact d and f levels of Cu and Th converge very slowly with the basis in GW, so where they form a band edge, the gap rests on the DFT code's correction for that basis, and may be off by a few tenths of an eV.", "The quasiparticle equation is linearised, but for the off-diagonal terms' effect, which is the difference between its roots with and without them. The weights Z are from the runs without the basis correction.", "The DFT code gives the quasiparticle levels and their correction for the basis, and our own scripts extrapolate them in k-points and interpolate them onto a denser mesh of k-points.", "The remaining notes are on the crystal's structure and ground state.", "The crystal lies 27 meV per atom above another structure of this formula, one from Alexandria in space group Pnma."]}, "run_times": {"this_property": ["G₀W₀@HSE06 quasiparticle energies with their ground state (5 atoms, 75 k-points, 235 bands, 100 eV screening cutoff): 67 s on 4 vCPUs (Intel Xeon).", "G₀W₀@HSE06 quasiparticle energies with their ground state (5 atoms, 144 k-points, 235 bands, 100 eV screening cutoff): 43 s on 16 vCPUs (Intel Xeon).", "r²SCAN single point with band energies (5 atoms, 288 k-points, bands at 31 k-points): 9 s on 4 vCPUs (Intel Xeon).", "G₀W₀@HSE06 quasiparticle energies without the basis correction, with their ground state (5 atoms, 144 k-points, 235 bands, 100 eV screening cutoff): 3.9 min on 4 vCPUs (Intel Xeon).", "G₀W₀@HSE06 quasiparticle energies with the basis correction, with their ground state (5 atoms, 144 k-points, 173 bands, 100 eV screening cutoff): 4.0 min on 4 vCPUs (Intel Xeon).", "G₀W₀@HSE06 quasiparticle energies with the basis correction and off-diagonal terms, with their ground state (5 atoms, 144 k-points, 213 bands, 100 eV screening cutoff): 4.4 min on 4 vCPUs (Intel Xeon).", "r²SCAN+SOC single point with band energies (5 atoms, 240 k-points, with a search for the band edges over many further k-points): 7 s on 16 vCPUs (AMD EPYC).", "Together these used 68 vCPU-minutes."]}}